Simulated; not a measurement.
{"formula": "YZr2Ga", "space_group": "Cmcm", "property": "magnetic ground state among collinear orders", "method": {"name": "r²SCAN", "program": "dft", "known_error": "On metals with no moment on V to Ni or in an f shell in our tests, it told rightly whether a magnet has a net moment or is an antiferromagnet in 4 of 7, gave moments to 7 of 18 that have no magnetic order, and made weak magnets' moments several times too large. Its competing phases and elements may have used any of our builds. Put on one zero, their energies agreed within 0.13 meV per atom in nine of ten, but about one magnetic run in fifty ended in another state."}, "structure": {"cell": {"a": 4.311, "b": 20.79, "c": 4.228}, "sites": [["Y", "4c", 0, 0.1938, 0.25], ["Zr", "4c", 0, 0.5562, 0.25], ["Zr", "4c", 0, 0.941, 0.25], ["Ga", "4c", 0, 0.3416, 0.25]], "relaxed_in": "r²SCAN", "starting_structure": "a calculated one from the Alexandria database"}, "values": {"magnetic_order": "none", "kind_of_order_is_decided_in_this_method": true, "net_moment_μB_per_formula_unit": 0.0}, "ground_state": {"method": "r²SCAN", "program": "dft", "energy_above_hull_meV_per_atom": 44}, "notes_on_the_results": {"notes": ["No lower state came from starting with parallel or opposed spins."]}}